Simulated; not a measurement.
{"formula": "NpSe2I12", "space_group": "R-3m", "property": "Mössbauer parameters", "of": {"nucleus": "237Np"}, "method": {"name": "r²SCAN+rVV10", "program": "dft", "known_error": "In our tests its isomer shifts missed 6 measured ones by 6 mm/s on average, of a range of 92."}, "notes": ["The parameters are for atoms at rest. They are calculated with harder PAW data than usual. Velocities are for the γ ray of 59.54 keV. The coupling is eQVzz, for the ground level's tabulated quadrupole moment Q of +3886 mb (Stone, IAEA, INDC(NDS)-0833, 2021).", "The isomer shift is against NpAl₂, from the density at the nucleus by a straight line that is fitted to the measured shifts of 6 sites. So few sites, of which only one is in a metal, make the known error itself unsure. The one of Np(VI) was missed by 16 mm/s when it was left out of the fit. We haven't compared this nucleus's calculated couplings with measured ones.", "Spin–orbit coupling is left out, which can move the gradients at and beside Np and I. In our tests it moved some heavy elements' by next to nothing, and Bi's in Bi₂Se₃ by over half.", "The gradients are those of the magnetic state, whose order, uneven filling of the orbitals or slight distortion can give a site a gradient or an asymmetry that the structure's symmetry forbids.", "The remaining notes are on the crystal's structure and ground state.", "A partly filled 5f shell has several states in r²SCAN, and a calculation can end in one that is up to 0.1 eV per atom above the lowest, with another gap and another ranking of the magnetic orders.", "The ground state's moments on neptunium are the spins alone, without the orbital moments that spin–orbit coupling brings. The real moments on neptunium, and their order, may be quite different, or they may vanish.", "r²SCAN puts the filled 5f levels of neptunium too high and the empty ones too low, so the real gap may be much wider than r²SCAN's, as it was by 1.5 to 2 eV in our tests of three dioxides.", "r²SCAN+rVV10 can choose the wrong magnetic order, or give one to a crystal that really has none."], "caution": "The crystal's structure or ground state is in some doubt; see the notes after the results.", "values": {"sites": {"Np": {"isomer_shift_mm_per_s": 2, "quadrupole_coupling_mm_per_s": null}}}, "structure": {"cell": {"a": 13.064, "c": 15.319}, "sites": [["Np", "3a", 0, 0, 0], ["Se", "6c", 0, 0, 0.2913], ["I", "18h", 0.1045, 0.8955, 0.1213], ["I", "18h", 0.104, 0.896, 0.6356]], "relaxed_in": "r²SCAN+rVV10", "starting_structure": "a calculated one, made by putting other elements into a structure from the Materials Project or the Crystallography Open Database and relaxing it with the learned potential PET-OMat"}, "ground_state": {"method": "r²SCAN+rVV10", "program": "dft", "energy_above_hull_meV_per_atom": 49, "magnetic_order": "ferromagnetic", "kind_of_order_is_decided_in_this_method": false}, "notes_on_the_results": {"notes": ["At Np the calculation gives a quadrupole coupling eQVzz of −28.08 mm/s, from Vzz = −14.4 along c and η = 0, with Vzz in 10²¹ V/m².", "No quadrupole coupling is given as a value, since the f shell may be partly filled, and this calculation can't be relied on for which of its orbitals are filled.", "No hyperfine field is given, since at Np it usually comes mostly from the 5f electrons' orbital moment, which needs spin–orbit coupling.", "The remaining notes are on the crystal's structure and ground state.", "The crystal's relaxation moved far from the starting structure.", "The magnetic order is undecided, since the lowest states are too close to rank with confidence."]}, "run_times": {"this_property": ["r²SCAN+rVV10 single point with electric field gradients (15 atoms, 4×4×4 k-mesh, spin-polarised, 800 eV cutoff): 3.8 min on 16 vCPUs (Intel Xeon)."]}}